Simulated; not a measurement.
{"formula": "La2Ni5Pt5", "space_group": "Pmmm", "property": "electric field gradients and quadrupole couplings", "method": {"name": "r²SCAN", "program": "our DFT code", "known_error": "These runs use our DFT code's usual PAW data, as the ground state did."}, "notes": ["The gradients are for atoms at rest. Vzz is the tensor's principal value of largest size. A coupling is the size of eQVzz/h, for the isotope's tabulated quadrupole moment Q (Stone, IAEA, INDC(NDS)-0833, 2021). A site's number counts its element's sites in the structure's order.", "Spin–orbit coupling is left out, which can move the gradients at and beside Pt. In our tests it moved some heavy elements' by next to nothing, and Bi's in Bi₂Se₃ by over half.", "The gradients are those of the magnetic state, whose order, uneven filling of the orbitals or slight distortion can give a site a gradient or an asymmetry that the structure's symmetry forbids. Where it makes a site's atoms differ, the largest is given. An NQR line leaves out the hyperfine field of that order, which would split it.", "The remaining notes are on the crystal's structure and ground state.", "r²SCAN can give a metal moments that are too large, or that the real one lacks, and can choose the wrong order."], "caution": "Some of these results are doubtful; see the notes after them.", "values": {"sites": {"La1": {"Vzz_1e21_V_per_m2": 17.0, "asymmetry": 0.09, "isotope": "139La", "quadrupole_coupling_size_MHz": 84.4, "highest_NQR_line_MHz": 18.1}, "La2": {"Vzz_1e21_V_per_m2": 16.0, "asymmetry": 0.03, "isotope": "139La", "quadrupole_coupling_size_MHz": 79.7, "highest_NQR_line_MHz": 17.1}, "Ni1": {"Vzz_1e21_V_per_m2": 1.22, "asymmetry": 0.89, "isotope": "61Ni", "quadrupole_coupling_size_MHz": 4.79, "highest_NQR_line_MHz": 2.69}, "Ni2": {"Vzz_1e21_V_per_m2": -1.37, "asymmetry": 0.83, "isotope": "61Ni", "quadrupole_coupling_size_MHz": 5.38, "highest_NQR_line_MHz": 2.99}, "Pt1": {"Vzz_1e21_V_per_m2": 26.3, "asymmetry": 0.6, "Vzz_axis": "along b"}, "Pt2": {"Vzz_1e21_V_per_m2": -18.4, "asymmetry": 0.16, "Vzz_axis": "along a"}, "Pt3": {"Vzz_1e21_V_per_m2": -20.2, "asymmetry": 0.49, "Vzz_axis": "along a"}}}, "structure": {"cell": {"a": 4.204, "b": 5.133, "c": 9.225}, "sites": [["La", "1a", 0, 0, 0], ["La", "1g", 0, 0.5, 0.5], ["Ni", "1d", 0.5, 0, 0.5], ["Ni", "4v", 0.5, 0.2486, 0.2575], ["Pt", "1f", 0.5, 0.5, 0], ["Pt", "2q", 0, 0, 0.3339], ["Pt", "2r", 0, 0.5, 0.1811]], "relaxed_in": "r²SCAN", "starting_structure": "a calculated one from the Alexandria database"}, "ground_state": {"method": "r²SCAN", "program": "our DFT code", "energy_above_hull_meV_per_atom": 73, "magnetic_order": "ferromagnetic"}, "notes_on_the_results": {"notes": ["By Löwdin's projections in our DFT code, Pt1's d orbitals hold 9.03 electrons, and dxy + dx²−y² − (dxz + dyz)/2 − dz² is −0.14, with z along the axis of Vzz; Pt2's d orbitals hold 9.05 electrons, and dxy + dx²−y² − (dxz + dyz)/2 − dz² is +0.12, with z along the axis of Vzz; Pt3's d orbitals hold 9.02 electrons, and dxy + dx²−y² − (dxz + dyz)/2 − dz² is +0.13, with z along the axis of Vzz. These counts move charge from anions to cations, so they compare only between sites with like neighbours, and to about 0.03 electron. A positive imbalance makes Vzz more positive, but uneven p orbitals, which aren't counted, often outweigh it.", "The gradient at Pt1, Pt2 and Pt3 is what is left of large parts that cancel.", "The gradient at Ni1 and Ni2 is less sure than the known error says. In our repeats of gradients over 0.3 × 10²¹ V/m² that passed our other checks, our DFT code's and VASP's sizes differed by over a quarter at 17 of 48 sites of Ni, against 4% of the sites of most other elements.", "At La1, La2, Ni1 and Ni2, a coarser mesh of k-points may change the gradient by up to a quarter, or by 0.04 × 10²¹ V/m² where it is small.", "We haven't compared a gradient at Pt1, Pt2 and Pt3 with measurement, so the known error doesn't cover it.", "Where the asymmetry is near 1, Vzz's sign and axis say little.", "The remaining notes are on the crystal's structure and ground state.", "Another structure of this formula, one built by analogy with a form of La₂Pd₅Pt₅, in space group Pmmm too but with its atoms arranged differently, lies 70 meV per atom below the crystal."]}, "run_times": {"this_property": ["Our DFT code, r²SCAN single point with electric field gradients (12 atoms, 900 k-points, spin-polarised): 89 s on 16 vCPUs (Intel Xeon).", "Our DFT code, r²SCAN single point with electric field gradients on a coarser k-mesh as a check (12 atoms, 432 k-points, spin-polarised): 2.7 min on 4 vCPUs (Intel Xeon).", "Our DFT code, r²SCAN single point (12 atoms, 432 k-points, spin-polarised): 90 s on 16 vCPUs (Intel Xeon).", "Together these used 59 vCPU-minutes."]}}